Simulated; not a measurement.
{"formula": "Ta", "space_group": "Pm-3n", "property": "electric field gradients and quadrupole couplings", "method": {"name": "r²SCAN", "program": "dft", "known_error": "In our tests on 74 crystals, 83 quadrupole couplings of various elements lay typically 10% from the measured ones, and within 25% four times in five, though small ones can be far off."}, "notes": ["The gradients are for atoms at rest. Vzz is the tensor's principal value of largest size. A coupling is the size of eQVzz/h, for the isotope's tabulated quadrupole moment Q (Stone, IAEA, INDC(NDS)-0833, 2021). A site's number counts its element's sites in the structure's order.", "Spin–orbit coupling is left out, which can move the gradients at and beside Ta. In our tests it moved some heavy elements' by next to nothing, and Bi's in Bi₂Se₃ by over half."], "caution": "The crystal's structure or ground state is in some doubt; see the notes after the results.", "structure": {"cell": {"a": 5.289}, "sites": [["Ta", "2a", 0, 0, 0], ["Ta", "6c", 0.25, 0, 0.5]], "relaxed_in": "r²SCAN", "starting_structure": "a calculated one from the Open Quantum Materials Database"}, "values": {"sites": {"Ta1": {"Vzz_1e21_V_per_m2": 0.0}, "Ta2": {"Vzz_1e21_V_per_m2": 23.1, "asymmetry": 0.0, "Vzz_axis": "along ⟨100⟩ (towards a neighbouring Ta)", "isotope": "181Ta", "quadrupole_coupling_size_MHz": 1769, "highest_NQR_line_MHz": 379}}}, "ground_state": {"method": "r²SCAN", "program": "dft", "energy_above_hull_meV_per_atom": 26, "magnetic_order": "none"}, "notes_on_the_results": {"notes": ["By Löwdin's projections, Ta2's d orbitals hold 4.10 electrons, and dxy + dx²−y² − (dxz + dyz)/2 − dz² is −0.15, with z along the axis of Vzz. These counts move charge from anions to cations, so they compare only between sites with like neighbours, and to about 0.03 electron. A positive imbalance makes Vzz more positive, but uneven p orbitals, which aren't counted, often outweigh it.", "The remaining notes are on the crystal's structure and ground state.", "The crystal lies 26 meV per atom above another structure of this formula, a measured one (COD 2105715) in space group P-42_1m."]}, "run_times": {"this_property": ["r²SCAN single point with electric field gradients, 2 runs (8 atoms): 10 s (1,372 k-points) and 17 s (2,916 k-points) on 4 vCPUs (AMD EPYC).", "r²SCAN single point (8 atoms, 686 k-points): 12 s on 4 vCPUs (AMD EPYC).", "Together these used 2.6 vCPU-minutes."]}}